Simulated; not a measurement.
{"formula": "YPdIn", "space_group": "Pnma", "property": "electric field gradients and quadrupole couplings", "method": {"name": "r²SCAN", "program": "our DFT code", "known_error": "In our tests on 74 crystals, 83 quadrupole couplings of various elements lay typically 10% from the measured ones, and within 25% four times in five, though small ones can be far off."}, "notes": ["The gradients are for atoms at rest. Vzz is the tensor's principal value of largest size. A coupling is the size of eQVzz/h, for the isotope's tabulated quadrupole moment Q (Stone, IAEA, INDC(NDS)-0833, 2021).", "Spin–orbit coupling is left out, which can move the gradients at and beside In. In our tests it moved some heavy elements' by next to nothing, and Bi's in Bi₂Se₃ by over half.", "The gradient at Pd is what is left of large parts that cancel. In our repeats of gradients over 0.3 × 10²¹ V/m² that passed our other checks, our DFT code's and VASP's sizes differed by over a quarter at 3 of 36 sites of Pd and 12 of 55 of Pt."], "caution": "Some of these results are doubtful; see the notes after them.", "values": {"sites": {"Y": {"Vzz_1e21_V_per_m2": 3.71, "asymmetry": 0.01}, "Pd": {"Vzz_1e21_V_per_m2": 12.3, "asymmetry": 0.31, "isotope": "105Pd", "quadrupole_coupling_size_MHz": 197, "highest_NQR_line_MHz": 57.9}, "In": {"Vzz_1e21_V_per_m2": 10.1, "asymmetry": 0.63, "Vzz_axis": "at 61° to its shortest bond (to Pd)", "isotope": "115In", "quadrupole_coupling_size_MHz": 189, "highest_NQR_line_MHz": 30.4}}}, "structure": {"cell": {"a": 7.025, "b": 4.545, "c": 8.228}, "sites": [["Y", "4c", 0.0324, 0.25, 0.1828], ["Pd", "4c", 0.2541, 0.25, 0.8838], ["In", "4c", 0.1515, 0.25, 0.563]], "relaxed_in": "r²SCAN", "starting_structure": "a calculated one from the Alexandria database"}, "ground_state": {"method": "r²SCAN", "program": "our DFT code", "energy_above_hull_meV_per_atom": 29, "magnetic_order": "none"}, "notes_on_the_results": {"notes": ["By Löwdin's projections, In's p orbital along the axis of Vzz holds 0.73 electrons, and the two across it 0.87 each on average. These counts move charge from anions to cations, so they compare only between sites with like neighbours, and to about 0.03 electron. In our tests an imbalance of under 0.2 electron followed the gradient poorly.", "At Y and Pd, a coarser mesh of k-points may change the gradient by up to a quarter, or by 0.04 × 10²¹ V/m² where it is small.", "The remaining notes are on the crystal's structure and ground state.", "The crystal lies 29 meV per atom above another structure of this formula, one from the Materials Project in space group P-62m."]}, "run_times": {"this_property": ["Our DFT code, r²SCAN single point with electric field gradients (12 atoms, 672 k-points): 30 s on 16 vCPUs (Intel Xeon).", "Our DFT code, r²SCAN single point with electric field gradients (12 atoms, 320 k-points): 48 s on 4 vCPUs (Intel Xeon).", "Our DFT code, r²SCAN single point (12 atoms, 320 k-points): 81 s on 4 vCPUs (Intel Xeon).", "Together these used 17 vCPU-minutes."]}}